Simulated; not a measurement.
{"fragment": "cyclo[CH(SiI3)CHCHCHCH]", "formula": "SiC5H5I3", "face": "C49-TiSi₂(021)", "about": "Part of a network of reactions for the thermal atomic layer deposition of TiSi2 on itself. The slab was cut from the crystal at rev-vdW-DF2's lattice (a = 3.537, b = 13.585, c = 3.572 Å), and is 8.6 Å thick, with its lowest 56% of atoms held and Si outermost. In rev-vdW-DF2 it had the lowest surface energy, by only 0.1%, of 34 endings of 9 low-index faces that aren't polar, each in its smallest cell, at chemical potentials midway between those of the film's equilibria with its two neighbouring solids. In rev-vdW-DF2's tests of this slab with Cl, CO and an adatom, a finer k-mesh than the energies' moved an energy of adsorption by up to 0.010 eV (0.7%), a wider cell (where the site was the same) by 0.01 eV (0.8%), and more held layers by 0.04 eV (3.3%), where the percentages are of those energies' mean size. By rev-vdW-DF2's static energies this ending would take up more Si even at the film's Si-poor limit, so a lone fragment here binds to a face that would probably be partly covered. The solid TiSi2 of a cycle's reactions is the usual form, against which this one's static energy is -0.015 eV an atom in rev-vdW-DF2. The film is taken to be this form of the crystal, though it may grow in another, or be amorphous.", "method": "Plane-wave PAW DFT. rev-vdW-DF2 made the structures and vibrations, from starts that learned potentials proposed, and r²SCAN+rVV10, optB88-vdW and RPBE are single points on those structures. optB88-vdW is close kin to rev-vdW-DF2, so their agreement shows little, and RPBE has no dispersion, so it binds large fragments too weakly. A star marks what is adsorbed. Each fragment is alone in its cell on a clean face, where a film that grows is crowded and rough. Energies are electronic, with no zero-point energy unless they say so. The slab is Ti30Si60, with its lowest 50 atoms held, in a cell of 1.36 nm² by 27.5 Å, with a dipole correction. Its k-mesh is 2×2 shifted for structures and 3×3 for energies, which are extrapolated from a Gaussian smearing of 0.2 eV. Each energy had a search for lower electronic states. rev-vdW-DF2's also tested for a magnet, and the other methods have spin only where it found one. Free molecules and solids were relaxed in rev-vdW-DF2 too, in cells and meshes of their own, and each method has one cutoff for them and the slab. Atoms count as bonded within 1.22 times the sum of their covalent radii plus 0.1 Å, and hollows of different stacking aren't told apart. Wavenumbers are with the slab held still, so by the reduced mass the stretch of a bond to one of its atoms is too low, by up to about half where that atom is much the lighter.", "search": "The learned potential PET-MAD relaxed 112 starts, which were made by bringing the free molecule down onto the face, so a form that lies behind a barrier isn't among them. It then tried 96 changes to the lowest. Another learned potential relaxed 144 more starts. DFT relaxed 4 of the proposed structures.", "known_errors": ["Against 9 binding energies of H, O and small molecules on Ru, Rh and Ir, derived from measurements, the mean absolute error was 0.33 eV (29% of the mean size) in rev-vdW-DF2, 0.49 (43%) in r²SCAN+rVV10, 0.33 (29%) in optB88-vdW and 0.29 (25%) in RPBE. In rev-vdW-DF2, all of them were too strong. RPBE's error is mostly that of NH₃ and two alkanes, which it binds too weakly or not at all. In rev-vdW-DF2, 7 differences between them of over 0.2 eV (0.61 on average) were 25% off, and 100% had the right sign. So rev-vdW-DF2 missed our pass mark (0.2 eV and 25%, with differences under 50% off and 85% right in sign). Trends between faces are barely tested. No measured case had a halogen, a precursor or a large ligand, or was on Mo or a compound.", "A random 75 early fragments were searched again, about three times as hard and from another seed. In rev-vdW-DF2 that found a state over 0.1 eV lower (3% of a mean formation energy) in 6 of them, by at most 0.8 eV. The larger ones among them had had about 50 to 65 starts on PET-MAD, where later ones have 112."], "adsorption_energy_eV": {"reaction": "cyclo[CH(SiI3)CHCHCHCH](g) → cyclo[CH(SiI3)CHCHCHCH]*", "rev-vdW-DF2": -1.37, "r²SCAN+rVV10": -1.53, "optB88-vdW": -1.42, "RPBE": 0.29, "range": "1.82 eV, 158% of their mean size (0.16 eV without RPBE)", "signs": "differ, but only by RPBE's"}, "formation_energy_eV": {"reaction": "3 HI(g) + SiH4(g) + 5 CH4(g) → cyclo[CH(SiI3)CHCHCHCH]* + 11 H2(g)", "rev-vdW-DF2": 2.44, "r²SCAN+rVV10": 2.97, "optB88-vdW": 2.29, "RPBE": 5.17, "range": "2.88 eV, 90% of their mean size (0.68 eV without RPBE)", "signs": "agree"}, "desorption": {"about": "Whole, by detailed balance with an ideal gas, assuming that every collision sticks with no barrier, on 15 sites a nm². It may react sooner. The adsorbate's atoms vibrate harmonically on a rigid slab, with imaginary modes and those under 50 cm⁻¹ raised to that, which understates the entropy of what is loosely bound.", "°C": [200, 300, 400], "rev-vdW-DF2_zero_point_change_on_adsorbing_eV": 0.02, "free_energy_of_adsorption_at_10_Pa_eV": {"rev-vdW-DF2": [0.22, 0.54, 0.87], "r²SCAN+rVV10": [0.06, 0.38, 0.71], "optB88-vdW": [0.16, 0.49, 0.81]}, "log10_rate_constant_per_s": {"rev-vdW-DF2": [5.9, 8.3, 10.0], "r²SCAN+rVV10": [4.2, 6.9, 8.8], "optB88-vdW": [5.3, 7.8, 9.6], "range": [1.7, 1.4, 1.2]}, "unbound_at_this_structure_or_too_weakly_bound_for_a_rate_in": ["RPBE"]}, "in_rev-vdW-DF2": {"bonded": "C to 1 Si (×2)", "bonds_to_the_slab_Å": {"C7–Si(s)": [1.99], "C13–Si(s)": [1.99]}, "own_bonds_Å": {"I1–Si2": 2.47, "Si2–I3": 2.47, "Si2–I4": 2.45, "Si2–C5": 1.9, "C5–C7": 1.55, "C7–C9": 1.49, "C9–C11": 1.35, "C5–C13": 1.55, "C11–C13": 1.49}, "bader_charge_e": -1.1, "bader_charges_e": {"I1": -0.44, "Si2": 1.95, "I3": -0.44, "I4": -0.45, "C5": -0.65, "C7": -0.53, "C9": -0.07, "C11": -0.07, "C13": -0.53}, "work_function_eV": {"clean": 4.95, "with_it": 4.58}, "largest_move_of_a_slab_atom_Å": 0.19, "wavenumbers_cm-1": "12 16 16 42 44 46 76 79 123 126 157 197 243 301 347 387 397 513 628 703 734 753 770 883 887 900 971 996 1036 1065 1081 1127 1152 1193 1233 1306 1539 2772 2944 2946 3063 3080", "poses_and_their_eV_above_it_on_the_structures_mesh": [["C to 1 Si (×2)", 0.0], ["C to 1 Si (×2)", 0.02], ["I to 1 Ti; C to 1 Si (×2)", 0.24]], "structure_Å": "I1 0.00 0.00 3.68; Si2 -0.58 2.40 3.58; I3 -3.04 2.65 3.70; I4 0.49 3.61 5.42; C5 -0.07 2.99 1.84; H6 -0.68 2.29 1.23; C7 -0.41 4.48 1.56; H8 -1.25 4.88 2.15; C9 0.90 5.15 1.81; H10 1.00 6.23 1.94; C11 1.92 4.26 1.81; H12 2.98 4.51 1.94; C13 1.45 2.87 1.56; H14 1.96 2.09 2.15; Si(s) -0.98 4.63 -0.35; Si(s) 1.67 2.33 -0.35"}, "run_times": ["a search for a fragment's poses with the learned potential PET-MAD (104 atoms): 1,108 s on 16 vCPUs (Intel Xeon).", "relaxations with a learned potential, and not DFT (104 atoms): 33 s on one shared H100.", "rev-vdW-DF2 relaxation of a slab, 5 runs (90 to 104 atoms): 52 to 227 s each on 16 vCPUs (AMD EPYC, Intel Xeon).", "rev-vdW-DF2 single point on a slab, with a search for lower electronic states, 3 runs (90 to 104 atoms): 22 to 438 s each on 16 vCPUs (AMD EPYC).", "r²SCAN+rVV10 single point on a slab, with a search for lower electronic states, 2 runs (90 to 104 atoms): 124 to 627 s each on 16 vCPUs (AMD EPYC, Intel Xeon).", "optB88-vdW single point on a slab, with a search for lower electronic states, 2 runs (90 to 104 atoms): 68 to 237 s each on 16 vCPUs (Intel Xeon).", "RPBE single point on a slab, with a search for lower electronic states, 2 runs (90 to 104 atoms): 38 to 66 s each on 16 vCPUs (AMD EPYC, Intel Xeon).", "rev-vdW-DF2 force constants of an adsorbate by finite differences in the DFT code, 3 runs (104 atoms): 668 to 741 s each on 16 vCPUs (AMD EPYC, Intel Xeon)."]}